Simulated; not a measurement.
{"material": "amorphous DyTaO₄ on 4H-SiC", "family": "amorphous insulators on GaN and silicon carbide", "design": {"channel": "4H-SiC", "host": "Dy", "guest": "Ta", "share": 0.5, "nitrogen": 0}, "what": "one periodic stack of amorphous DyTaO₄ and 4H-SiC(0001), with two interfaces", "formula": "Dy15Ta15C120H24O72Si120", "method": "Quenched from the melt with the learned potential PET-MAD, and partly relaxed in r²SCAN (our DFT code) with the channel's inner planes held. The barriers use this stack's line-up, HSE06 edges for the channel, and dielectric-dependent PBE0 edges for the vibrating glass. The channel is two mirrored halves, whose backs are capped with hydrogen and face each other across a gap.", "check_against_measurements": {"summary": "Barriers for holes were compared with 18 photoemission values from three groups, mostly of simple oxides on GaN. A change of insulator within one group's values was 0.63 eV off, against 1.03 eV for predicting no change, but among the metal oxides alone it was hardly better than predicting no change. Barriers for electrons failed the same check (1.6 eV off, no better than no change), and oxynitrides, the interface's own dipole and the other properties are unchecked.", "properties": {"barrier for holes": {"bar": "missed, with an error in a change of 0.63 eV, where 0.5 was allowed and predicting no change gives 1.03", "least_change_taken_as_resolved": "0.65 eV"}}, "failed": {"barrier for electrons": "an error in a change of 1.63 eV, against a bar of 0.50 and 1.60 for predicting no change"}}, "known_limit": "Against 12 measured cases on GaN and SiC, ten of this method's conduction edges were within about 0.8 eV, as often high as low. MgO's was about 3 eV too low, and that of an oxide of Al and Ti 1.5 eV too high. So a change in the barrier for electrons between insulators was no better than predicting none. Where our DFT code holds a lanthanide's 4f shell in the core, it uses pslibrary's PAW files with an added f projector. That projector was set by agreement with VASP, so a repeat in VASP isn't wholly independent.", "caveats": ["The learned potential treated Dy as Y. DFT has Dy with its 4f shell in the core, so the edges leave out any 4f levels.", "By our own rule, a cell is partly crystallised if its cations' strongest Bragg peak is over half a perfect crystal's. Glassy ones have 0.15 to 0.4 of it, and some lie between.", "The hybrid's gaps of these glasses can miss those of real films by about 2 eV either way. Silica's is 9.9 eV against a measured 8.9 (Afanas'ev and Stesmans, 2000), and MgO's barriers on GaN are 2.3 eV for holes and 0.1 for electrons, against a measured 1.2 and 2.8 (Supardan and colleagues, 2019)."], "quench_ps": 13.8, "partly_crystallised": false, "strongest_bragg_peak_of_the_cations": 0.314, "barriers_ev": {"electrons": 0.333, "holes": 2.369}, "r2scan_gap_at_one_k_point_ev": 2.56, "largest_force_left_ev_angstrom": 0.144, "structure_from_learned_potential": {"lattice_angstrom": [[9.228, 5.328, 0.0], [-9.228, 5.328, 0.0], [0.0, 0.0, 44.737]], "sites_fractional": [["Si", 0.0037, 0.504, 0.6128], ["Si", 0.1681, 0.8341, 0.6125], ["Si", 0.0008, 0.0034, 0.6128], ["Si", 0.1719, 0.3371, 0.6131], ["Si", 0.337, 0.6697, 0.6105], ["Si", 0.334, 0.1663, 0.6133], ["Si", 0.4994, 0.5, 0.6133], ["Si", 0.6678, 0.8349, 0.6114], ["Si", 0.5036, 0.0001, 0.6117], ["Si", 0.6674, 0.3346, 0.6126], ["Si", 0.8366, 0.6692, 0.6132], ["Si", 0.837, 0.169, 0.6117], ["C", 0.1689, 0.6685, 0.5981], ["C", 0.3355, 0.0004, 0.5989], ["C", 0.1688, 0.1691, 0.5991], ["C", 0.3358, 0.5023, 0.5981], ["C", 0.5022, 0.835, 0.5973], ["C", 0.5005, 0.3341, 0.5989], ["C", 0.6681, 0.6667, 0.5993], ["C", 0.8343, 0.0016, 0.5981], ["C", 0.6692, 0.1686, 0.5986], ["C", 0.8352, 0.5012, 0.5991], ["C", 0.0021, 0.8358, 0.5987], ["C", 0.0038, 0.3365, 0.5992], ["Si", 0.1667, 0.6669, 0.5561], ["Si", 0.3334, 1.0, 0.5565], ["Si", 0.1672, 0.1672, 0.5567], ["Si", 0.3337, 0.5, 0.5561], ["Si", 0.5002, 0.8337, 0.5556], ["Si", 0.4998, 0.3335, 0.5566], ["Si", 0.6668, 0.6663, 0.5566], ["Si", 0.8335, 0.0002, 0.5561], ["Si", 0.6669, 0.167, 0.5562], ["Si", 0.8336, 0.5002, 0.5566], ["Si", 0.0004, 0.8338, 0.5565], ["Si", 0.0009, 0.3341, 0.5565], ["C", 0.1667, 0.5, 0.5423], ["C", 0.3333, 0.8333, 0.5423], ["C", 0.1667, 1.0, 0.5423], ["C", 0.3333, 0.3333, 0.5423], ["C", 0.5, 0.6667, 0.5423], ["C", 0.5, 0.1667, 0.5423], ["C", 0.6667, 0.5, 0.5423], ["C", 0.8333, 0.8333, 0.5423], ["C", 0.6667, 1.0, 0.5423], ["C", 0.8333, 0.3333, 0.5423], ["C", 0.0, 0.6667, 0.5423], ["C", 0.0, 0.1667, 0.5423], ["Si", 0.1667, 0.5, 0.5], ["Si", 0.3333, 0.8333, 0.5], ["Si", 0.1667, 1.0, 0.5], ["Si", 0.3333, 0.3333, 0.5], ["Si", 0.5, 0.6667, 0.5], ["Si", 0.5, 0.1667, 0.5], ["Si", 0.6667, 0.5, 0.5], ["Si", 0.8333, 0.8333, 0.5], ["Si", 0.6667, 1.0, 0.5], ["Si", 0.8333, 0.3333, 0.5], ["Si", 0.0, 0.6667, 0.5], ["Si", 0.0, 0.1667, 0.5], ["C", 0.1667, 0.6667, 0.4859], ["C", 0.3333, 0.0, 0.4859], ["C", 0.1667, 0.1667, 0.4859], ["C", 0.3333, 0.5, 0.4859], ["C", 0.5, 0.8333, 0.4859], ["C", 0.5, 0.3333, 0.4859], ["C", 0.6667, 0.6667, 0.4859], ["C", 0.8333, 0.0, 0.4859], ["C", 0.6667, 0.1667, 0.4859], ["C", 0.8333, 0.5, 0.4859], ["C", 0.0, 0.8333, 0.4859], ["C", 0.0, 0.3333, 0.4859], ["Si", 0.1667, 0.6667, 0.4437], ["Si", 0.3333, 0.0, 0.4437], ["Si", 0.1667, 0.1667, 0.4437], ["Si", 0.3333, 0.5, 0.4437], ["Si", 0.5, 0.8333, 0.4437], ["Si", 0.5, 0.3333, 0.4437], ["Si", 0.6667, 0.6667, 0.4437], ["Si", 0.8333, 0.0, 0.4437], ["Si", 0.6667, 0.1667, 0.4437], ["Si", 0.8333, 0.5, 0.4437], ["Si", 0.0, 0.8333, 0.4437], ["Si", 0.0, 0.3333, 0.4437], ["C", 1.0, 0.5, 0.4298], ["C", 0.1667, 0.8333, 0.4298], ["C", 0.0, 0.0, 0.4298], ["C", 0.1667, 0.3333, 0.4298], ["C", 0.3333, 0.6667, 0.4298], ["C", 0.3333, 0.1667, 0.4298], ["C", 0.5, 0.5, 0.4298], ["C", 0.6667, 0.8333, 0.4298], ["C", 0.5, 1.0, 0.4298], ["C", 0.6667, 0.3333, 0.4298], ["C", 0.8333, 0.6667, 0.4298], ["C", 0.8333, 0.1667, 0.4298], ["Si", 1.0, 0.5, 0.3874], ["Si", 0.1667, 0.8333, 0.3874], ["Si", 0.0, 0.0, 0.3874], ["Si", 0.1667, 0.3333, 0.3874], ["Si", 0.3333, 0.6667, 0.3874], ["Si", 0.3333, 0.1667, 0.3874], ["Si", 0.5, 0.5, 0.3874], ["Si", 0.6667, 0.8333, 0.3874], ["Si", 0.5, 1.0, 0.3874], ["Si", 0.6667, 0.3333, 0.3874], ["Si", 0.8333, 0.6667, 0.3874], ["Si", 0.8333, 0.1667, 0.3874], ["C", 0.1667, 0.6667, 0.3733], ["C", 0.3333, 0.0, 0.3733], ["C", 0.1667, 0.1667, 0.3733], ["C", 0.3333, 0.5, 0.3733], ["C", 0.5, 0.8333, 0.3733], ["C", 0.5, 0.3333, 0.3733], ["C", 0.6667, 0.6667, 0.3733], ["C", 0.8333, 0.0, 0.3733], ["C", 0.6667, 0.1667, 0.3733], ["C", 0.8333, 0.5, 0.3733], ["C", 0.0, 0.8333, 0.3733], ["C", 0.0, 0.3333, 0.3733], ["H", 0.1667, 0.6667, 0.3494], ["H", 0.3333, 0.0, 0.3494], ["H", 0.1667, 0.1667, 0.3494], ["H", 0.3333, 0.5, 0.3494], ["H", 0.5, 0.8333, 0.3494], ["H", 0.5, 0.3333, 0.3494], ["H", 0.6667, 0.6667, 0.3494], ["H", 0.8333, 0.0, 0.3494], ["H", 0.6667, 0.1667, 0.3494], ["H", 0.8333, 0.5, 0.3494], ["H", 0.0, 0.8333, 0.3494], ["H", 0.0, 0.3333, 0.3494], ["Si", 0.0015, 0.5062, 0.9995], ["Si", 0.1673, 0.8384, 0.9993], ["Si", 0.0017, 0.0095, 0.9993], ["Si", 0.1641, 0.336, 0.999], ["Si", 0.3319, 0.6707, 0.0011], ["Si", 0.3315, 0.1696, 0.9995], ["Si", 0.5, 0.4971, 0.9995], ["Si", 0.6621, 0.8297, 0.9996], ["Si", 0.4956, 0.0012, 0.0005], ["Si", 0.6632, 0.3314, 0.9995], ["Si", 0.8319, 0.6689, 0.9983], ["Si", 0.8335, 0.1694, 0.0006], ["C", 0.1658, 0.6708, 0.0142], ["C", 0.3308, 0.0021, 0.0144], ["C", 0.1663, 0.1722, 0.0141], ["C", 0.3325, 0.5018, 0.013], ["C", 0.4991, 0.8351, 0.0143], ["C", 0.4991, 0.3329, 0.0144], ["C", 0.6662, 0.6664, 0.0136], ["C", 0.8305, 1.0, 0.0135], ["C", 0.6656, 0.1666, 0.014], ["C", 0.8326, 0.5023, 0.0129], ["C", 0.999, 0.8376, 0.0123], ["C", 0.9993, 0.3376, 0.0136], ["Si", 0.1664, 0.6675, 0.0564], ["Si", 0.3327, 0.0003, 0.0562], ["Si", 0.1667, 0.1678, 0.0561], ["Si", 0.3331, 0.4998, 0.0558], ["Si", 0.5, 0.8337, 0.0564], ["Si", 0.4999, 0.3332, 0.0561], ["Si", 0.6669, 0.6665, 0.0559], ["Si", 0.8327, 0.9997, 0.056], ["Si", 0.6664, 0.1667, 0.0562], ["Si", 0.8331, 0.5006, 0.0556], ["Si", 0.9998, 0.8342, 0.0555], ["Si", 1.0, 0.3342, 0.0561], ["C", 0.1667, 0.5, 0.0702], ["C", 0.3333, 0.8333, 0.0702], ["C", 0.1667, 1.0, 0.0702], ["C", 0.3333, 0.3333, 0.0702], ["C", 0.5, 0.6667, 0.0702], ["C", 0.5, 0.1667, 0.0702], ["C", 0.6667, 0.5, 0.0702], ["C", 0.8333, 0.8333, 0.0702], ["C", 0.6667, 1.0, 0.0702], ["C", 0.8333, 0.3333, 0.0702], ["C", 0.0, 0.6667, 0.0702], ["C", 0.0, 0.1667, 0.0702], ["Si", 0.1667, 0.5, 0.1126], ["Si", 0.3333, 0.8333, 0.1126], ["Si", 0.1667, 1.0, 0.1126], ["Si", 0.3333, 0.3333, 0.1126], ["Si", 0.5, 0.6667, 0.1126], ["Si", 0.5, 0.1667, 0.1126], ["Si", 0.6667, 0.5, 0.1126], ["Si", 0.8333, 0.8333, 0.1126], ["Si", 0.6667, 1.0, 0.1126], ["Si", 0.8333, 0.3333, 0.1126], ["Si", 0.0, 0.6667, 0.1126], ["Si", 0.0, 0.1667, 0.1126], ["C", 0.1667, 0.6667, 0.1267], ["C", 0.3333, 0.0, 0.1267], ["C", 0.1667, 0.1667, 0.1267], ["C", 0.3333, 0.5, 0.1267], ["C", 0.5, 0.8333, 0.1267], ["C", 0.5, 0.3333, 0.1267], ["C", 0.6667, 0.6667, 0.1267], ["C", 0.8333, 0.0, 0.1267], ["C", 0.6667, 0.1667, 0.1267], ["C", 0.8333, 0.5, 0.1267], ["C", 0.0, 0.8333, 0.1267], ["C", 0.0, 0.3333, 0.1267], ["Si", 0.1667, 0.6667, 0.1689], ["Si", 0.3333, 0.0, 0.1689], ["Si", 0.1667, 0.1667, 0.1689], ["Si", 0.3333, 0.5, 0.1689], ["Si", 0.5, 0.8333, 0.1689], ["Si", 0.5, 0.3333, 0.1689], ["Si", 0.6667, 0.6667, 0.1689], ["Si", 0.8333, 0.0, 0.1689], ["Si", 0.6667, 0.1667, 0.1689], ["Si", 0.8333, 0.5, 0.1689], ["Si", 0.0, 0.8333, 0.1689], ["Si", 0.0, 0.3333, 0.1689], ["C", 1.0, 0.5, 0.1828], ["C", 0.1667, 0.8333, 0.1828], ["C", 0.0, 0.0, 0.1828], ["C", 0.1667, 0.3333, 0.1828], ["C", 0.3333, 0.6667, 0.1828], ["C", 0.3333, 0.1667, 0.1828], ["C", 0.5, 0.5, 0.1828], ["C", 0.6667, 0.8333, 0.1828], ["C", 0.5, 1.0, 0.1828], ["C", 0.6667, 0.3333, 0.1828], ["C", 0.8333, 0.6667, 0.1828], ["C", 0.8333, 0.1667, 0.1828], ["Si", 1.0, 0.5, 0.2251], ["Si", 0.1667, 0.8333, 0.2251], ["Si", 0.0, 0.0, 0.2251], ["Si", 0.1667, 0.3333, 0.2251], ["Si", 0.3333, 0.6667, 0.2251], ["Si", 0.3333, 0.1667, 0.2251], ["Si", 0.5, 0.5, 0.2251], ["Si", 0.6667, 0.8333, 0.2251], ["Si", 0.5, 1.0, 0.2251], ["Si", 0.6667, 0.3333, 0.2251], ["Si", 0.8333, 0.6667, 0.2251], ["Si", 0.8333, 0.1667, 0.2251], ["C", 0.1667, 0.6667, 0.2392], ["C", 0.3333, 0.0, 0.2392], ["C", 0.1667, 0.1667, 0.2392], ["C", 0.3333, 0.5, 0.2392], ["C", 0.5, 0.8333, 0.2392], ["C", 0.5, 0.3333, 0.2392], ["C", 0.6667, 0.6667, 0.2392], ["C", 0.8333, 0.0, 0.2392], ["C", 0.6667, 0.1667, 0.2392], ["C", 0.8333, 0.5, 0.2392], ["C", 0.0, 0.8333, 0.2392], ["C", 0.0, 0.3333, 0.2392], ["H", 0.1667, 0.6667, 0.2631], ["H", 0.3333, 0.0, 0.2631], ["H", 0.1667, 0.1667, 0.2631], ["H", 0.3333, 0.5, 0.2631], ["H", 0.5, 0.8333, 0.2631], ["H", 0.5, 0.3333, 0.2631], ["H", 0.6667, 0.6667, 0.2631], ["H", 0.8333, 0.0, 0.2631], ["H", 0.6667, 0.1667, 0.2631], ["H", 0.8333, 0.5, 0.2631], ["H", 0.0, 0.8333, 0.2631], ["H", 0.0, 0.3333, 0.2631], ["O", 0.0512, 0.8647, 0.7854], ["O", 0.8428, 0.1708, 0.9635], ["Dy", 0.1558, 0.1914, 0.7423], ["Dy", 0.4929, 0.1591, 0.6773], ["O", 0.5835, 0.3595, 0.7067], ["Dy", 0.9502, 0.8663, 0.9302], ["O", 0.1439, 0.3338, 0.962], ["O", 0.6638, 0.3257, 0.9634], ["O", 0.7745, 0.8511, 0.7631], ["O", 0.4819, 0.5372, 0.8874], ["O", 0.0483, 0.9541, 0.7263], ["O", 0.234, 0.375, 0.7792], ["O", 0.811, 0.7077, 0.7105], ["O", 0.8475, 0.1732, 0.6485], ["Ta", 0.8405, 0.1668, 0.6903], ["O", 0.1455, 0.258, 0.9004], ["O", 0.6518, 0.8369, 0.6478], ["O", 0.4847, 0.6612, 0.6952], ["O", 0.6642, 0.9937, 0.7005], ["O", 0.03, 0.6707, 0.7004], ["Ta", 0.5316, 0.4221, 0.8659], ["Dy", 0.6561, 0.0005, 0.9363], ["O", 0.7869, 0.0837, 0.8609], ["Dy", 0.6563, 0.8916, 0.7989], ["Dy", 0.466, 0.6205, 0.9339], ["O", 0.0662, 0.1499, 0.8433], ["O", 0.5633, 0.5277, 0.8288], ["O", 0.8701, 0.0356, 0.9147], ["Dy", 0.2862, 0.8948, 0.8056], ["O", 0.9032, 0.4075, 0.8058], ["Ta", 0.1826, 0.6856, 0.9345], ["O", 0.3266, 0.1666, 0.9639], ["O", 0.4822, 0.4927, 0.6499], ["O", 0.4891, 0.9996, 0.9641], ["O", 0.8427, 0.6709, 0.6497], ["Ta", 0.8934, 0.7937, 0.7473], ["Ta", 0.5191, 0.3357, 0.7464], ["O", 0.5138, 0.9966, 0.6487], ["O", 0.8302, 0.8864, 0.8277], ["O", 0.0118, 0.6676, 0.913], ["Ta", 0.6838, 0.2141, 0.8001], ["O", 0.5797, 0.8037, 0.8446], ["Dy", 0.8131, 0.4787, 0.9337], ["Dy", 0.0564, 0.306, 0.8113], ["O", 0.8533, 0.6094, 0.7653], ["O", 0.5242, 0.0207, 0.7957], ["Ta", 0.1712, 0.6668, 0.6777], ["O", 0.9957, 0.1882, 0.7112], ["Dy", 0.0023, 0.8615, 0.6795], ["O", 0.8604, 0.8181, 0.884], ["O", 0.7003, 0.4394, 0.8866], ["O", 0.5863, 0.1165, 0.9073], ["Ta", 0.0019, 0.2272, 0.9311], ["Ta", 0.7413, 0.8967, 0.8718], ["Dy", 0.3806, 0.0747, 0.9283], ["O", 0.6446, 0.8157, 0.9628], ["Ta", 0.2133, 0.1681, 0.8734], ["O", 0.8093, 0.14, 0.7979], ["Dy", 0.7974, 0.5064, 0.6848], ["O", 0.9624, 0.6846, 0.834], ["O", 0.8344, 0.6706, 0.9608], ["O", 0.5013, 0.4935, 0.9635], ["O", 0.5119, 0.4778, 0.7677], ["O", 0.155, 0.6796, 0.7864], ["O", 0.2654, 0.497, 0.8323], ["O", 0.326, 0.3438, 0.7094], ["O", 0.6312, 0.2638, 0.8356], ["O", 0.4567, 0.6904, 0.7887], ["Dy", 0.106, 0.8009, 0.8722], ["O", 0.3258, 0.6779, 0.964], ["O", 0.6558, 0.2996, 0.7655], ["O", 0.4053, 0.2442, 0.8922], ["O", 0.9188, 0.3275, 0.9127], ["O", 0.1911, 0.3528, 0.6496], ["O", 0.0168, 0.5226, 0.6496], ["O", 0.3514, 0.1623, 0.7503], ["O", 0.1825, 0.9922, 0.8386], ["O", 0.3493, 0.8343, 0.6934], ["O", 0.1712, 0.8358, 0.962], ["O", 0.3508, 0.2911, 0.8428], ["Ta", 0.3353, 0.4667, 0.6798], ["Ta", 0.9668, 0.6059, 0.7977], ["O", 0.1973, 0.5212, 0.6951], ["O", 0.8054, 0.3091, 0.7009], ["O", 0.1553, 0.0, 0.8993], ["Ta", 0.5197, 0.8324, 0.6774], ["Dy", 0.3706, 0.6775, 0.8668], ["Dy", 0.7389, 0.2474, 0.8771], ["O", 0.0364, 0.1088, 0.7855], ["O", 0.6635, 0.3304, 0.6494], ["O", 0.2755, 0.7922, 0.846], ["O", 0.2518, 0.5831, 0.9107], ["Ta", 0.0201, 0.9805, 0.8152], ["O", 0.5868, 0.8217, 0.9017], ["O", 0.0056, 0.0303, 0.963], ["O", 0.0148, 0.5263, 0.9623], ["Ta", 0.4047, 0.5106, 0.8022], ["O", 0.3437, 0.6794, 0.6478], ["O", 0.2919, 0.8443, 0.9089], ["O", 0.3386, 0.1577, 0.6496], ["O", 0.9945, 0.0043, 0.6487], ["O", 0.1631, 0.8225, 0.6495]]}, "structure_after_r2scan": {"lattice_angstrom": [[9.228, 5.328, 0.0], [-9.228, 5.328, 0.0], [0.0, 0.0, 44.737]], "sites_fractional": [["Si", 0.0025, 0.5034, 0.6131], ["Si", 0.1667, 0.8339, 0.6127], ["Si", 0.9992, 0.0029, 0.613], ["Si", 0.1706, 0.337, 0.6132], ["Si", 0.3361, 0.6695, 0.6107], ["Si", 0.3318, 0.1658, 0.6133], ["Si", 0.4989, 0.5, 0.6131], ["Si", 0.6669, 0.835, 0.6115], ["Si", 0.5019, 0.9995, 0.6119], ["Si", 0.6651, 0.3315, 0.6131], ["Si", 0.8346, 0.6677, 0.6131], ["Si", 0.8361, 0.1683, 0.6118], ["C", 0.1679, 0.6682, 0.5984], ["C", 0.3341, 0.0, 0.599], ["C", 0.1672, 0.1687, 0.5992], ["C", 0.3349, 0.5022, 0.5981], ["C", 0.5011, 0.8346, 0.5974], ["C", 0.4996, 0.3334, 0.5992], ["C", 0.6672, 0.6669, 0.5994], ["C", 0.8333, 0.0012, 0.5982], ["C", 0.668, 0.1673, 0.5987], ["C", 0.8333, 0.4993, 0.5995], ["C", 0.0008, 0.8351, 0.5989], ["C", 0.0027, 0.3363, 0.5994], ["Si", 0.1666, 0.6668, 0.5562], ["Si", 0.3332, 0.9998, 0.5565], ["Si", 0.1668, 0.1671, 0.5567], ["Si", 0.3336, 0.5, 0.5562], ["Si", 0.5001, 0.8336, 0.5557], ["Si", 0.4998, 0.3333, 0.5567], ["Si", 0.6666, 0.6664, 0.5566], ["Si", 0.8333, 0.0001, 0.5562], ["Si", 0.6668, 0.1667, 0.5564], ["Si", 0.8331, 0.4996, 0.5567], ["Si", 0.0002, 0.8337, 0.5566], ["Si", 0.0007, 0.334, 0.5566], ["C", 0.1667, 0.5, 0.5423], ["C", 0.3333, 0.8333, 0.5423], ["C", 0.1667, 1.0, 0.5423], ["C", 0.3333, 0.3333, 0.5423], ["C", 0.5, 0.6667, 0.5423], ["C", 0.5, 0.1667, 0.5423], ["C", 0.6667, 0.5, 0.5423], ["C", 0.8333, 0.8333, 0.5423], ["C", 0.6667, 1.0, 0.5423], ["C", 0.8333, 0.3333, 0.5423], ["C", 0.0, 0.6667, 0.5423], ["C", 0.0, 0.1667, 0.5423], ["Si", 0.1667, 0.5, 0.5], ["Si", 0.3333, 0.8333, 0.5], ["Si", 0.1667, 1.0, 0.5], ["Si", 0.3333, 0.3333, 0.5], ["Si", 0.5, 0.6667, 0.5], ["Si", 0.5, 0.1667, 0.5], ["Si", 0.6667, 0.5, 0.5], ["Si", 0.8333, 0.8333, 0.5], ["Si", 0.6667, 1.0, 0.5], ["Si", 0.8333, 0.3333, 0.5], ["Si", 0.0, 0.6667, 0.5], ["Si", 0.0, 0.1667, 0.5], ["C", 0.1667, 0.6667, 0.4859], ["C", 0.3333, 0.0, 0.4859], ["C", 0.1667, 0.1667, 0.4859], ["C", 0.3333, 0.5, 0.4859], ["C", 0.5, 0.8333, 0.4859], ["C", 0.5, 0.3333, 0.4859], ["C", 0.6667, 0.6667, 0.4859], ["C", 0.8333, 0.0, 0.4859], ["C", 0.6667, 0.1667, 0.4859], ["C", 0.8333, 0.5, 0.4859], ["C", 0.0, 0.8333, 0.4859], ["C", 0.0, 0.3333, 0.4859], ["Si", 0.1667, 0.6667, 0.4437], ["Si", 0.3333, 0.0, 0.4437], ["Si", 0.1667, 0.1667, 0.4437], ["Si", 0.3333, 0.5, 0.4437], ["Si", 0.5, 0.8333, 0.4437], ["Si", 0.5, 0.3333, 0.4437], ["Si", 0.6667, 0.6667, 0.4437], ["Si", 0.8333, 0.0, 0.4437], ["Si", 0.6667, 0.1667, 0.4437], ["Si", 0.8333, 0.5, 0.4437], ["Si", 0.0, 0.8333, 0.4437], ["Si", 0.0, 0.3333, 0.4437], ["C", 1.0, 0.5, 0.4298], ["C", 0.1667, 0.8333, 0.4298], ["C", 0.0, 0.0, 0.4298], ["C", 0.1667, 0.3333, 0.4298], ["C", 0.3333, 0.6667, 0.4298], ["C", 0.3333, 0.1667, 0.4298], ["C", 0.5, 0.5, 0.4298], ["C", 0.6667, 0.8333, 0.4298], ["C", 0.5, 1.0, 0.4298], ["C", 0.6667, 0.3333, 0.4298], ["C", 0.8333, 0.6667, 0.4298], ["C", 0.8333, 0.1667, 0.4298], ["Si", 1.0, 0.5, 0.3874], ["Si", 0.1667, 0.8333, 0.3874], ["Si", 0.0, 0.0, 0.3874], ["Si", 0.1667, 0.3333, 0.3874], ["Si", 0.3333, 0.6667, 0.3874], ["Si", 0.3333, 0.1667, 0.3874], ["Si", 0.5, 0.5, 0.3874], ["Si", 0.6667, 0.8333, 0.3874], ["Si", 0.5, 1.0, 0.3874], ["Si", 0.6667, 0.3333, 0.3874], ["Si", 0.8333, 0.6667, 0.3874], ["Si", 0.8333, 0.1667, 0.3874], ["C", 0.1667, 0.6667, 0.3733], ["C", 0.3333, 0.0, 0.3733], ["C", 0.1667, 0.1667, 0.3733], ["C", 0.3333, 0.5, 0.3733], ["C", 0.5, 0.8333, 0.3733], ["C", 0.5, 0.3333, 0.3733], ["C", 0.6667, 0.6667, 0.3733], ["C", 0.8333, 0.0, 0.3733], ["C", 0.6667, 0.1667, 0.3733], ["C", 0.8333, 0.5, 0.3733], ["C", 0.0, 0.8333, 0.3733], ["C", 0.0, 0.3333, 0.3733], ["H", 0.1667, 0.6667, 0.3494], ["H", 0.3333, 0.0, 0.3494], ["H", 0.1667, 0.1667, 0.3494], ["H", 0.3333, 0.5, 0.3494], ["H", 0.5, 0.8333, 0.3494], ["H", 0.5, 0.3333, 0.3494], ["H", 0.6667, 0.6667, 0.3494], ["H", 0.8333, 0.0, 0.3494], ["H", 0.6667, 0.1667, 0.3494], ["H", 0.8333, 0.5, 0.3494], ["H", 0.0, 0.8333, 0.3494], ["H", 0.0, 0.3333, 0.3494], ["Si", 0.0014, 0.5019, 0.9998], ["Si", 0.1668, 0.8343, 0.9994], ["Si", 0.0015, 0.0059, 0.9996], ["Si", 0.1646, 0.3321, 0.9996], ["Si", 0.332, 0.6672, 0.0017], ["Si", 0.3316, 0.1655, 0.9993], ["Si", 0.5, 0.4936, 0.0001], ["Si", 0.6613, 0.8256, 0.0003], ["Si", 0.4966, 0.9978, 0.0007], ["Si", 0.6626, 0.3277, 0.9999], ["Si", 0.8309, 0.6639, 0.9984], ["Si", 0.833, 0.1652, 0.0008], ["C", 0.1656, 0.6675, 0.0143], ["C", 0.3311, 0.9986, 0.0141], ["C", 0.1667, 0.1685, 0.0141], ["C", 0.3323, 0.4987, 0.0133], ["C", 0.4988, 0.832, 0.0146], ["C", 0.4984, 0.3292, 0.0145], ["C", 0.6663, 0.663, 0.0139], ["C", 0.8304, 0.9966, 0.0136], ["C", 0.6659, 0.1636, 0.0141], ["C", 0.8325, 0.4986, 0.013], ["C", 0.9987, 0.8342, 0.0121], ["C", 0.9992, 0.3338, 0.0137], ["Si", 0.1663, 0.6671, 0.0564], ["Si", 0.3328, 0.9997, 0.0561], ["Si", 0.1669, 0.1672, 0.0561], ["Si", 0.3329, 0.4992, 0.056], ["Si", 0.4999, 0.8332, 0.0565], ["Si", 0.4996, 0.3324, 0.0562], ["Si", 0.667, 0.6659, 0.056], ["Si", 0.8326, 0.999, 0.0561], ["Si", 0.6664, 0.166, 0.0562], ["Si", 0.833, 0.4998, 0.0557], ["Si", 0.9997, 0.8336, 0.0555], ["Si", 0.9998, 0.3335, 0.0561], ["C", 0.1667, 0.5, 0.0702], ["C", 0.3333, 0.8333, 0.0702], ["C", 0.1667, 1.0, 0.0702], ["C", 0.3333, 0.3333, 0.0702], ["C", 0.5, 0.6667, 0.0702], ["C", 0.5, 0.1667, 0.0702], ["C", 0.6667, 0.5, 0.0702], ["C", 0.8333, 0.8333, 0.0702], ["C", 0.6667, 1.0, 0.0702], ["C", 0.8333, 0.3333, 0.0702], ["C", 0.0, 0.6667, 0.0702], ["C", 0.0, 0.1667, 0.0702], ["Si", 0.1667, 0.5, 0.1126], ["Si", 0.3333, 0.8333, 0.1126], ["Si", 0.1667, 1.0, 0.1126], ["Si", 0.3333, 0.3333, 0.1126], ["Si", 0.5, 0.6667, 0.1126], ["Si", 0.5, 0.1667, 0.1126], ["Si", 0.6667, 0.5, 0.1126], ["Si", 0.8333, 0.8333, 0.1126], ["Si", 0.6667, 1.0, 0.1126], ["Si", 0.8333, 0.3333, 0.1126], ["Si", 0.0, 0.6667, 0.1126], ["Si", 0.0, 0.1667, 0.1126], ["C", 0.1667, 0.6667, 0.1267], ["C", 0.3333, 0.0, 0.1267], ["C", 0.1667, 0.1667, 0.1267], ["C", 0.3333, 0.5, 0.1267], ["C", 0.5, 0.8333, 0.1267], ["C", 0.5, 0.3333, 0.1267], ["C", 0.6667, 0.6667, 0.1267], ["C", 0.8333, 0.0, 0.1267], ["C", 0.6667, 0.1667, 0.1267], ["C", 0.8333, 0.5, 0.1267], ["C", 0.0, 0.8333, 0.1267], ["C", 0.0, 0.3333, 0.1267], ["Si", 0.1667, 0.6667, 0.1689], ["Si", 0.3333, 0.0, 0.1689], ["Si", 0.1667, 0.1667, 0.1689], ["Si", 0.3333, 0.5, 0.1689], ["Si", 0.5, 0.8333, 0.1689], ["Si", 0.5, 0.3333, 0.1689], ["Si", 0.6667, 0.6667, 0.1689], ["Si", 0.8333, 0.0, 0.1689], ["Si", 0.6667, 0.1667, 0.1689], ["Si", 0.8333, 0.5, 0.1689], ["Si", 0.0, 0.8333, 0.1689], ["Si", 0.0, 0.3333, 0.1689], ["C", 1.0, 0.5, 0.1828], ["C", 0.1667, 0.8333, 0.1828], ["C", 0.0, 0.0, 0.1828], ["C", 0.1667, 0.3333, 0.1828], ["C", 0.3333, 0.6667, 0.1828], ["C", 0.3333, 0.1667, 0.1828], ["C", 0.5, 0.5, 0.1828], ["C", 0.6667, 0.8333, 0.1828], ["C", 0.5, 1.0, 0.1828], ["C", 0.6667, 0.3333, 0.1828], ["C", 0.8333, 0.6667, 0.1828], ["C", 0.8333, 0.1667, 0.1828], ["Si", 1.0, 0.5, 0.2251], ["Si", 0.1667, 0.8333, 0.2251], ["Si", 0.0, 0.0, 0.2251], ["Si", 0.1667, 0.3333, 0.2251], ["Si", 0.3333, 0.6667, 0.2251], ["Si", 0.3333, 0.1667, 0.2251], ["Si", 0.5, 0.5, 0.2251], ["Si", 0.6667, 0.8333, 0.2251], ["Si", 0.5, 1.0, 0.2251], ["Si", 0.6667, 0.3333, 0.2251], ["Si", 0.8333, 0.6667, 0.2251], ["Si", 0.8333, 0.1667, 0.2251], ["C", 0.1667, 0.6667, 0.2392], ["C", 0.3333, 0.0, 0.2392], ["C", 0.1667, 0.1667, 0.2392], ["C", 0.3333, 0.5, 0.2392], ["C", 0.5, 0.8333, 0.2392], ["C", 0.5, 0.3333, 0.2392], ["C", 0.6667, 0.6667, 0.2392], ["C", 0.8333, 0.0, 0.2392], ["C", 0.6667, 0.1667, 0.2392], ["C", 0.8333, 0.5, 0.2392], ["C", 0.0, 0.8333, 0.2392], ["C", 0.0, 0.3333, 0.2392], ["H", 0.1667, 0.6667, 0.2631], ["H", 0.3333, 0.0, 0.2631], ["H", 0.1667, 0.1667, 0.2631], ["H", 0.3333, 0.5, 0.2631], ["H", 0.5, 0.8333, 0.2631], ["H", 0.5, 0.3333, 0.2631], ["H", 0.6667, 0.6667, 0.2631], ["H", 0.8333, 0.0, 0.2631], ["H", 0.6667, 0.1667, 0.2631], ["H", 0.8333, 0.5, 0.2631], ["H", 0.0, 0.8333, 0.2631], ["H", 0.0, 0.3333, 0.2631], ["O", 0.0515, 0.815, 0.7847], ["O", 0.8428, 0.1625, 0.9635], ["Dy", 0.1675, 0.169, 0.7396], ["Dy", 0.4782, 0.1514, 0.6782], ["O", 0.6033, 0.358, 0.7073], ["Dy", 0.9627, 0.8547, 0.9316], ["O", 0.1453, 0.3261, 0.9623], ["O", 0.6625, 0.3188, 0.9638], ["O", 0.789, 0.8102, 0.7667], ["O", 0.4836, 0.5165, 0.8896], ["O", 0.0517, 0.9284, 0.7269], ["O", 0.2322, 0.3368, 0.779], ["O", 0.8058, 0.6866, 0.7099], ["O", 0.8457, 0.1725, 0.6486], ["Ta", 0.8515, 0.1644, 0.6903], ["O", 0.1487, 0.2416, 0.9003], ["O", 0.6522, 0.8385, 0.6481], ["O", 0.4852, 0.6656, 0.6955], ["O", 0.6651, 0.0007, 0.7004], ["O", 0.034, 0.6702, 0.7018], ["Ta", 0.5354, 0.4037, 0.8677], ["Dy", 0.6599, 0.9904, 0.9362], ["O", 0.7934, 0.063, 0.862], ["Dy", 0.6559, 0.842, 0.8002], ["Dy", 0.4682, 0.615, 0.935], ["O", 0.0687, 0.1132, 0.8419], ["O", 0.5707, 0.5078, 0.8308], ["O", 0.8732, 0.0167, 0.9155], ["Dy", 0.2831, 0.8446, 0.8057], ["O", 0.8962, 0.362, 0.805], ["Ta", 0.1857, 0.6765, 0.9347], ["O", 0.3253, 0.1573, 0.9636], ["O", 0.483, 0.4945, 0.6498], ["O", 0.4936, 0.9934, 0.9641], ["O", 0.8403, 0.6667, 0.6497], ["Ta", 0.9011, 0.7572, 0.7462], ["Ta", 0.5404, 0.3028, 0.7462], ["O", 0.5071, 0.9947, 0.649], ["O", 0.8384, 0.8566, 0.8295], ["O", 0.0143, 0.6532, 0.913], ["Ta", 0.6827, 0.1615, 0.8005], ["O", 0.5838, 0.778, 0.8464], ["Dy", 0.8146, 0.4658, 0.9341], ["Dy", 0.051, 0.2645, 0.8098], ["O", 0.8525, 0.5653, 0.763], ["O", 0.5226, 0.9681, 0.7971], ["Ta", 0.1732, 0.6688, 0.6781], ["O", 0.9947, 0.156, 0.7111], ["Dy", 0.9927, 0.8532, 0.6787], ["O", 0.8584, 0.792, 0.8868], ["O", 0.7046, 0.4198, 0.8865], ["O", 0.5955, 0.1123, 0.9076], ["Ta", 0.0046, 0.2089, 0.9325], ["Ta", 0.7467, 0.8761, 0.8734], ["Dy", 0.3874, 0.0662, 0.9289], ["O", 0.6416, 0.808, 0.9637], ["Ta", 0.2119, 0.1518, 0.8732], ["O", 0.8104, 0.0902, 0.799], ["Dy", 0.8076, 0.4961, 0.683], ["O", 0.9635, 0.6404, 0.8336], ["O", 0.834, 0.6604, 0.961], ["O", 0.501, 0.4866, 0.9642], ["O", 0.5041, 0.41, 0.7729], ["O", 0.1507, 0.6264, 0.7877], ["O", 0.2543, 0.4546, 0.833], ["O", 0.3231, 0.3396, 0.707], ["O", 0.6316, 0.22, 0.8347], ["O", 0.4558, 0.64, 0.7914], ["Dy", 0.1057, 0.7763, 0.8715], ["O", 0.3262, 0.6714, 0.9644], ["O", 0.6549, 0.2355, 0.764], ["O", 0.4066, 0.2236, 0.8912], ["O", 0.9241, 0.3096, 0.9132], ["O", 0.1883, 0.3543, 0.6497], ["O", 0.0141, 0.5228, 0.6501], ["O", 0.3701, 0.1378, 0.7375], ["O", 0.185, 0.9545, 0.8349], ["O", 0.3492, 0.8353, 0.694], ["O", 0.167, 0.8285, 0.9619], ["O", 0.3556, 0.2756, 0.8419], ["Ta", 0.3362, 0.4696, 0.6792], ["Ta", 0.9625, 0.5619, 0.7969], ["O", 0.1975, 0.5225, 0.6956], ["O", 0.8425, 0.3194, 0.7027], ["O", 0.1543, 0.9819, 0.8971], ["Ta", 0.5217, 0.8372, 0.6775], ["Dy", 0.3695, 0.6386, 0.866], ["Dy", 0.7494, 0.2324, 0.8767], ["O", 0.0494, 0.0738, 0.7835], ["O", 0.6578, 0.3206, 0.65], ["O", 0.2721, 0.7547, 0.8475], ["O", 0.2548, 0.5746, 0.9105], ["Ta", 0.0218, 0.9408, 0.8127], ["O", 0.5913, 0.8074, 0.9027], ["O", 0.0061, 0.0263, 0.9629], ["O", 0.0151, 0.5191, 0.9626], ["Ta", 0.3974, 0.4585, 0.8048], ["O", 0.3432, 0.6802, 0.6481], ["O", 0.2945, 0.8376, 0.9103], ["O", 0.3322, 0.1569, 0.6497], ["O", 0.9907, 0.0028, 0.649], ["O", 0.1599, 0.8223, 0.65]]}, "definitions": "The barrier for holes is the channel's valence edge less the insulator's, and that for electrons is the insulator's conduction edge less the channel's. By our own rule, the glass's valence edge passes over one filled level for every 20 anions, which in oxides usually puts it 0.2 to 0.7 eV under the highest, and with nitrogen can put it further. Its conduction edge passes over up to as many empty levels that are spread over fewer than ten atoms.", "run_times": ["r²SCAN and HSE06 on the channel's crystal in our DFT code (8 atoms): 8 s on 16 vCPUs (Intel Xeon).", "melt, quench and vibrations of the glass with PET-MAD, 6 runs (96 atoms): 1,437 to 1,904 s each on 4 vCPUs (AMD EPYC).", "r²SCAN relaxation of the glass in our DFT code, 6 runs (96 atoms): 170 to 428 s each on 16 vCPUs (AMD EPYC, Intel Xeon).", "levels of the glass in our DFT code, once with HSE06 and twice with dielectric-dependent PBE0, 6 runs (96 atoms): 178 to 987 s each on 16 vCPUs (AMD EPYC, Intel Xeon).", "melt and quench of the insulator on the channel with PET-MAD, 10 runs (270 atoms): 681 to 1,952 s each on 16 vCPUs (AMD EPYC, Intel Xeon).", "r²SCAN relaxation of the stack in our DFT code, 10 runs (366 atoms): 243 to 495 s each on 16 vCPUs (AMD EPYC, Intel Xeon)."]}